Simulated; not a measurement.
{"formula": "Cs2AgBiCl6", "space_group": "Fm-3m", "property": "the elastic constants, and the bulk, shear and Young's moduli", "method": {"name": "small strains, starting from the crystal as relaxed in optB88-vdW", "program": "VASP 6.6.1", "run_in": "optB88-vdW", "as_run": ["VASP strained the relaxed crystal, in optB88-vdW."], "in_general": "The cell is strained slightly along each independent direction, its atoms are relaxed, and the elastic constants are read from the stresses, in the ground state's own method and magnetic order. The moduli are Hill's means for a dense polycrystal at 0 K. They say how a perfect crystal gives at first, and nothing of when it yields or breaks. Our DFT code, VASP or ABINIT gives the forces and stresses, and our own scripts fit the constants to them. Outside our DFT code they also relax the atoms, and they correct VASP's stress for its cutoff."}, "notes": ["VASP strained the relaxed crystal, in optB88-vdW."], "values": {"bulk_modulus_in_GPa": 30, "shear_modulus_in_GPa": 10, "Young's_modulus_in_GPa": 28}, "structure": {"cell": {"a": 10.796}, "sites": [["Cs", "8c", 0.25, 0.25, 0.25], ["Ag", "4a", 0, 0, 0], ["Bi", "4b", 0.5, 0.5, 0.5], ["Cl", "24e", 0.2485, 0, 0]], "relaxed_in": "optB88-vdW", "starting_structure": "a measured one from the Crystallography Open Database"}, "notes_on_the_results": {"notes": ["Elastic constants in GPa (atoms relaxed under strains of about 1%): C₁₁ = 49.1, C₁₂ = 19.7, C₄₄ = 8.3.", "A polycrystal, by Hill's mean: bulk modulus 29.5 GPa, shear modulus 10.5 GPa, Young's modulus 28.1 GPa, Poisson's ratio 0.34."]}, "run_times": {"this_calculation": ["The learned potential PET-OMat, finite-difference Hessian to precondition DFT's relaxation, 3 runs (10 atoms): 10 to 11 s each on 4 vCPUs (AMD EPYC), summing to 32 s.", "VASP, optB88-vdW relaxation in a fixed cell for the elastic constants, 3 runs (10 atoms, 4×4×4 k-mesh): from 93 s (2 steps) to 3.5 min (3 steps) on 16 vCPUs (AMD EPYC), summing to 8.3 min.", "Together these used 2.2 vCPU-hours."]}}